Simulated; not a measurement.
{"material": "amorphous As₂₃Ag₂₁Ge₉Se₄₇", "family": "selector and phase-change alloys", "design": {"base": "Se", "second": "As", "second_percent": 23, "third": "Ge", "third_percent": 9, "fourth": "Ag", "fourth_percent": 21}, "nominal_atomic_percent": {"Ag": 21.0, "As": 23.0, "Ge": 9.0, "Se": 47.0}, "method": "One cell of this glass, which learned potentials quenched from the melt and DFT then relaxed. One cell's values scatter about the glass's. The melts were cooled under a load, which was chosen to bring six trial glasses near their measured densities. So fast a quench leaves more disorder than a real glass has, and the composition may really crystallise or unmix. VASP then calculated the cells in r²SCAN+rVV10 at one k-point, without spin. A cell counts as relaxed if no force is over 0.15 eV/Å. A learned potential proposes how the ions follow a strain or a field, and directions in which it slides are pinned. That can leave one cell's modulus a fifth too high. The moduli are Voigt's averages, an upper bound. Neighbours are counted within 0.4 Å of the sum of their covalent radii but not across four-membered rings, and their means are over the atoms. The mean bond length averages each kind of bond's median. The formation energy is from the elements' crystals and molecules, whose runs had their own cutoff and k-meshes, with no correction. The electrons' responses are plain r²SCAN's. The spectrum is of independent electrons on a finer mesh, with the empty bands raised by HSE06's shift. Tauc's line is fitted where α is 100,000 to 400,000 per cm. The index is at 1550 nm, from that spectrum alone. The index leaves out the defects' absorption, below the Tauc gap or under 0.25 eV in r²SCAN. A nearly gapless cell's index can be a fifth from the others'.", "check_against_measurements": {"summary": "Against measurements on chalcogenide films and glasses, this method's mean error, and its root-mean-square error in a change, were: density 3% low and 4% (32 cases, and 1 with no value); Young's modulus 14% low and 20% (32 cases); index 7% high and 11% (18 cases); dielectric constant κ 4% high and 24% (8 cases, and 2 with no value); Tauc gap 22% low and 29% (27 cases). Over amorphous materials of all sorts, they were 1% high and 2% for 50 bond lengths, and 1% high and 13% for 53 coordination numbers. Between like materials the Tauc gap did no better than predicting no change. There were too few cases to judge dielectric constant κ. No formation energy or thermal conductivity was compared.", "properties": {"density": {"bar": "met", "least_change_taken_as_resolved": "10%"}, "Young's modulus": {"bar": "missed, with an error in a change of 20%, against a bar of 13% and 44% for predicting no change", "least_change_taken_as_resolved": "22%"}, "refractive index": {"bar": "missed, with an error in a change of 11%, against a bar of 3.5% and 22% for predicting no change", "least_change_taken_as_resolved": "13%"}, "mean bond length": {"bar": "missed, with an error in a change of 2.7% among films, against a bar of 2% and 22% for predicting no change", "least_change_taken_as_resolved": "4%"}, "mean coordination number": {"bar": "missed, with an error in a change of 13% (15% among films), against a bar of 10% and 69% for predicting no change", "least_change_taken_as_resolved": "17%"}}, "failed": {"Tauc gap, between like materials": "an error in a change of 29%, against a bar of 9% and 24% for predicting no change"}}, "atoms_in_the_cell": {"Ag": 21, "As": 23, "Ge": 9, "Se": 47}, "density_g_per_cm3": 5.485, "youngs_modulus_gpa": 26.359, "mean_coordination": 3.7, "mean_bond_length_angstrom": 2.584, "formation_energy_ev_per_atom": -0.085, "bulk_modulus_gpa": 23.554, "shear_modulus_gpa": 10.034, "failures": [], "structure_from_the_learned_potential": {"cubic_cell_side_angstrom": 13.498, "positions_angstrom": {"Ag": [[5.359, 0.129, 3.779], [10.601, 3.979, 10.586], [5.235, 9.643, 5.218], [1.185, 8.151, 4.234], [11.33, 2.264, 8.397], [6.099, 10.594, 7.904], [2.136, 3.78, 7.859], [4.989, 1.304, 1.25], [2.292, 1.309, 9.585], [12.733, 5.683, 2.514], [2.897, 6.296, 11.219], [12.799, 8.696, 12.033], [2.727, 2.064, 12.569], [4.345, 10.113, 11.872], [6.303, 7.334, 3.276], [11.171, 11.2, 2.867], [0.044, 9.059, 9.123], [10.014, 7.926, 10.029], [11.867, 8.353, 3.274], [7.042, 7.87, 9.119], [1.656, 4.722, 13.396]], "As": [[2.362, 11.741, 6.762], [4.456, 5.195, 8.304], [8.505, 11.433, 10.687], [12.526, 1.201, 11.871], [4.998, 3.009, 5.62], [11.454, 10.252, 6.484], [6.428, 4.159, 7.213], [7.946, 11.484, 0.794], [4.532, 10.216, 2.775], [6.952, 3.576, 12.07], [5.505, 12.182, 1.653], [7.004, 10.212, 12.234], [0.369, 13.25, 6.574], [2.204, 1.436, 6.432], [5.562, 5.028, 0.087], [2.1, 10.583, 8.922], [13.311, 12.881, 1.623], [1.548, 2.628, 3.027], [4.148, 12.379, 13.175], [8.813, 5.263, 6.746], [4.138, 4.996, 4.366], [13.007, 6.57, 6.071], [9.205, 5.081, 1.577]], "Ge": [[8.278, 1.582, 6.519], [5.658, 0.268, 11.782], [0.128, 5.599, 9.629], [9.662, 8.889, 0.499], [4.502, 6.615, 6.217], [8.608, 11.894, 5.151], [11.741, 2.606, 1.826], [2.51, 8.343, 1.023], [13.249, 12.284, 11.369]], "Se": [[6.926, 2.148, 8.388], [4.536, 2.077, 10.733], [3.833, 0.003, 7.462], [9.483, 13.11, 7.035], [12.544, 4.154, 0.348], [6.297, 11.959, 5.655], [3.881, 3.642, 1.058], [5.388, 6.195, 10.231], [11.919, 6.28, 11.062], [8.189, 8.107, 12.287], [12.852, 4.539, 7.603], [6.695, 7.462, 5.877], [11.559, 7.636, 0.766], [8.086, 9.516, 2.225], [12.994, 10.291, 4.602], [11.246, 6.022, 4.6], [8.946, 4.764, 12.691], [0.164, 11.194, 0.009], [9.478, 2.862, 2.438], [6.949, 2.112, 4.478], [4.206, 9.571, 9.292], [13.383, 0.669, 8.689], [2.176, 10.338, 2.369], [11.426, 0.532, 0.479], [12.853, 2.051, 3.852], [11.636, 8.06, 7.515], [3.04, 8.437, 6.05], [10.029, 3.132, 6.305], [1.689, 7.08, 8.766], [11.919, 10.667, 10.319], [4.941, 8.414, 1.171], [1.632, 0.815, 1.051], [2.732, 0.811, 4.116], [10.367, 11.078, 0.111], [8.922, 5.53, 9.035], [7.263, 1.42, 13.227], [10.446, 1.394, 10.765], [6.857, 4.938, 2.17], [2.043, 8.529, 12.258], [1.515, 3.984, 10.734], [9.424, 9.659, 5.343], [6.737, 12.832, 9.83], [2.085, 12.258, 10.667], [1.775, 6.484, 2.194], [8.6, 9.928, 8.813], [1.918, 4.445, 5.04], [9.249, 13.026, 3.226]]}}, "structure_relaxed_by_dft": {"cubic_cell_side_angstrom": 13.625, "positions_angstrom": {"Ag": [[5.426, 0.097, 3.839], [11.627, 4.155, 11.728], [5.148, 9.844, 5.35], [0.732, 8.159, 4.116], [11.033, 3.417, 8.991], [6.027, 10.776, 7.975], [2.189, 3.358, 8.597], [5.876, 1.743, 1.648], [2.724, 0.795, 9.792], [12.972, 6.22, 2.446], [3.158, 6.246, 11.733], [13.285, 8.704, 11.908], [1.917, 2.01, 12.34], [4.468, 10.068, 11.718], [6.607, 7.04, 3.457], [11.073, 11.28, 2.776], [13.45, 9.293, 9.033], [9.407, 7.822, 9.805], [11.446, 8.412, 3.329], [6.704, 8.091, 8.978], [1.816, 4.669, 0.232]], "As": [[2.242, 11.974, 6.771], [3.58, 5.648, 8.382], [8.258, 11.623, 11.03], [13.081, 1.046, 11.424], [5.128, 3.136, 5.777], [11.504, 10.311, 6.456], [6.439, 4.302, 7.499], [7.676, 10.862, 1.247], [4.826, 10.476, 2.796], [7.035, 3.767, 12.063], [5.757, 12.561, 1.502], [6.893, 10.15, 12.521], [0.324, 13.599, 6.841], [2.311, 1.536, 6.427], [5.709, 5.161, 0.136], [1.963, 10.634, 8.781], [0.418, 12.96, 1.535], [1.684, 2.663, 3.07], [4.146, 12.526, 13.275], [8.665, 5.2, 6.72], [4.272, 5.039, 4.371], [13.055, 6.558, 6.019], [9.419, 4.962, 1.48]], "Ge": [[8.327, 1.603, 6.603], [5.504, 0.57, 11.938], [0.138, 5.706, 9.587], [9.789, 8.706, 0.438], [4.181, 6.747, 6.197], [8.587, 11.989, 5.315], [12.031, 2.536, 1.791], [2.784, 8.497, 1.078], [13.334, 12.186, 11.446]], "Se": [[6.991, 2.188, 8.46], [4.341, 2.369, 11.014], [3.862, 0.002, 7.496], [9.585, 13.276, 7.07], [12.818, 4.323, 0.54], [6.277, 12.138, 5.789], [4.112, 3.646, 0.975], [5.189, 6.243, 10.051], [11.999, 6.638, 10.767], [8.134, 8.079, 12.378], [13.155, 4.491, 7.594], [6.422, 7.534, 6.09], [11.938, 7.894, 0.469], [8.849, 8.379, 2.574], [12.866, 10.384, 4.426], [11.381, 5.96, 4.511], [9.103, 4.831, 12.688], [0.006, 11.192, 0.012], [9.698, 2.649, 2.141], [6.99, 2.158, 4.533], [4.076, 9.619, 9.121], [0.234, 1.307, 8.877], [2.478, 10.584, 2.273], [12.201, 0.507, 0.5], [13.085, 2.152, 3.891], [11.741, 8.092, 7.489], [2.839, 8.616, 5.684], [10.033, 3.203, 6.356], [1.74, 7.232, 8.739], [11.849, 10.692, 10.509], [5.202, 8.446, 1.447], [2.512, 0.466, 0.681], [2.81, 0.745, 4.14], [9.941, 11.141, 0.311], [9.111, 5.371, 9.046], [7.393, 1.568, 13.109], [10.878, 1.711, 10.97], [7.07, 4.707, 2.124], [2.329, 8.606, 12.413], [1.409, 4.342, 11.076], [9.275, 9.753, 5.77], [6.325, 12.806, 10.159], [2.046, 12.058, 10.725], [1.973, 6.638, 2.206], [8.413, 10.203, 9.079], [1.959, 4.353, 4.751], [9.072, 12.927, 3.272]]}}, "run_times": ["melt and quench on the learned potential PET-MAD-S 1.6 (with VASP's single points, to correct its pressure), 6 runs (100 atoms): 5,375 to 5,990 s each on 4 vCPUs (AMD EPYC).", "r²SCAN+rVV10 relaxation in VASP, 6 runs (100 atoms): 526 to 3,872 s each on 16 vCPUs (AMD EPYC, Intel Xeon).", "r²SCAN response to a field in VASP, 2 runs (100 atoms): 3,177 to 3,743 s each on 16 vCPUs (Intel Xeon).", "r²SCAN+rVV10 force constants in VASP, 2 runs (100 atoms): 864 to 915 s each on 16 vCPUs (AMD EPYC).", "r²SCAN+rVV10 elastic constants in VASP, 6 runs (100 atoms): 845 to 2,249 s each on 16 vCPUs (AMD EPYC, Intel Xeon).", "HSE06 levels in VASP, 4 runs (100 atoms): 163 to 311 s each on 16 vCPUs (AMD EPYC, Intel Xeon).", "r²SCAN optical spectrum in VASP, 4 runs (100 atoms): 635 to 1,303 s each on 16 vCPUs (AMD EPYC).", "r²SCAN response to a field in VASP, with no result, 2 runs: 135 to 150 s each on 16 vCPUs (AMD EPYC, Intel Xeon)."]}